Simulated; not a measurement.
{"formula": "CrZn3", "space_group": "Cmcm", "property": "electric field gradients and quadrupole couplings", "method": {"name": "r²SCAN", "program": "dft", "known_error": "In our tests on 74 crystals, none a known magnet or with a U, 83 quadrupole couplings lay typically 10% from the measured ones, but small ones can be far off, and in four salts with nearly degenerate d orbitals Fe's Mössbauer splittings were mostly 1.6 to 3 times too large."}, "notes": ["The gradients are for atoms at rest. Vzz is the tensor's principal value of largest size. A coupling is the size of eQVzz/h, for the isotope's tabulated quadrupole moment Q (Stone, IAEA, INDC(NDS)-0833, 2021). A site's number counts its element's sites in the structure's order.", "The gradients are those of the magnetic state, whose order, uneven filling of the orbitals or slight distortion can give a site a gradient or an asymmetry that the structure's symmetry forbids. Where it makes a site's atoms differ, the largest is given. An NQR line leaves out the hyperfine field of that order, which would split it.", "The remaining notes are on the crystal's structure and ground state.", "r²SCAN puts the magnetic metals Cr, Fe and Co too low in energy beside many of their compounds, so one that has been made can seem unstable, most of all where that element is among its competing phases.", "r²SCAN can give a metal moments that are too large, or that the real one lacks, and can choose the wrong order."], "caution": "Some of these results are doubtful; see the notes after them.", "values": {"sites": {"Cr": {"Vzz_1e21_V_per_m2": 0.35, "asymmetry": 0.65, "isotope": "53Cr", "quadrupole_coupling_size_MHz": 1.26, "highest_NQR_line_MHz": 0.672}, "Zn1": {"Vzz_1e21_V_per_m2": 1.79, "asymmetry": 0.93, "Vzz_axis": "along b", "isotope": "67Zn", "quadrupole_coupling_size_MHz": 5.29, "highest_NQR_line_MHz": 1.41}, "Zn2": {"Vzz_1e21_V_per_m2": 1.27, "asymmetry": 0.91, "Vzz_axis": "at 70° to its shortest bond (to Zn)", "isotope": "67Zn", "quadrupole_coupling_size_MHz": 3.76, "highest_NQR_line_MHz": 1.01}}}, "structure": {"cell": {"a": 5.456, "b": 9.564, "c": 4.352}, "sites": [["Cr", "4c", 0, 0.1724, 0.25], ["Zn", "4c", 0, 0.6624, 0.25], ["Zn", "8g", 0.2542, 0.4194, 0.25]], "relaxed_in": "r²SCAN", "starting_structure": "a calculated one from the Open Quantum Materials Database"}, "ground_state": {"method": "r²SCAN", "program": "dft", "energy_above_hull_meV_per_atom": 64, "magnetic_order": "antiferromagnetic"}, "notes_on_the_results": {"notes": ["At Zn2, a coarser mesh of k-points changes the gradient by 5%.", "At Cr, a coarser mesh of k-points may change the gradient by up to a quarter, or by 0.04 × 10²¹ V/m² where it is small.", "Where the asymmetry is near 1, Vzz's sign and axis say little."]}, "run_times": {"this_property": ["r²SCAN single point with electric field gradients, 2 runs (16 atoms, spin-polarised): 20 s (392 k-points) and 41 s (880 k-points) on 16 vCPUs (AMD EPYC)."]}}